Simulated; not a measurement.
{"formula": "V2Co3Si", "space_group": "P6_3/mmc", "property": "orbital make-up of the electronic states", "method": {"name": "r²SCAN, with Löwdin's projections of the states", "program": "our DFT code", "known_error": "In our tests on 61 crystals, our DFT code and VASP agreed within 0.05 eV on a centre and 1 point on a share nine times in ten, but another choice of orbitals often changes a share by 10 to 60% of itself, and typically moves a centre by 0.1 eV, or by 0.3 for an early metal's d and 0.7 for a metal's p."}, "notes": ["Our DFT code projects the states on free atoms' orbitals, made orthogonal by Löwdin's method, and our own script averages over energy, so counts and shares are approximate.", "A shell's centre is the mean energy of the middle 80% of its filled states, over all its element's atoms, and its marks are the means around their 10% and 90% points. Its count includes its share of the bonds, so a formally empty shell has one too.", "Energies are from the Fermi level, and states are counted down to −12 eV, or −17 for V 3d and Si 3p. A shell may have gaps between its marks, so its centre is a mean and needn't be a level. Weight in a distant band can pull a mark far out, and the centre too.", "Densities of states are of both spins, and are converged to about 5%, except beside narrow peaks and in dips. Those at the Fermi level are averaged over about 0.1 eV, so beside a steep edge they take in its tail.", "The rest of the states lies in shells that aren't named, such as most elements' outer s, or in no orbital, as between the atoms. Most metals' empty p shells aren't projected on, so their neighbours' counts and shares take in part of that weight.", "The remaining notes are on the crystal's structure and ground state.", "r²SCAN puts the magnetic metals Cr, Fe and Co too low in energy beside many of their compounds, so one that has been made can seem unstable, most of all where that element is among its competing phases.", "r²SCAN can give a metal moments that are too large, or that the real one lacks, and can choose the wrong order."], "structure": {"cell": {"a": 4.695, "c": 7.283}, "sites": [["V", "4f", "1/3", "2/3", 0.0634], ["Co", "6h", 0.8281, 0.6562, 0.25], ["Si", "2a", 0, 0, 0]], "relaxed_in": "r²SCAN", "starting_structure": "a calculated one from the Alexandria database"}, "values": {"filled_shells": {"V 3d": {"electrons_per_atom": 3.9, "centre_eV": -1.85, "lower_mark_eV": -4.3, "upper_mark_eV": -0.3}, "Co 3d": {"electrons_per_atom": 7.9, "centre_eV": -2.39, "lower_mark_eV": -4.3, "upper_mark_eV": -0.6}, "Si 3p": {"electrons_per_atom": 3.2, "centre_eV": -4.48, "lower_mark_eV": -6.6, "upper_mark_eV": -1.4}}, "states_at_the_fermi_level_per_eV_per_atom": 0.86, "mean_states_per_eV_per_atom_in_ranges_from_the_fermi_level": {"−1.5 to 0 eV": 1.16, "−0.3 to 0 eV": 1.14, "0 to 0.3 eV": 0.67, "0 to 1.5 eV": 0.92}, "shares_at_the_fermi_level_percent": {"Co 3d": 43, "V 3d": 42, "Si 3p": 4, "the rest": 11}, "states_at_the_fermi_level_per_eV_per_atom_of_its_element": {"V 3d": 1.08, "Co 3d": 0.74, "Si 3p": 0.19}}, "ground_state": {"method": "r²SCAN", "program": "our DFT code", "energy_above_hull_meV_per_atom": 71, "magnetic_order": "antiferromagnetic"}, "notes_on_the_results": {"notes": ["Within 1.5 eV of the Fermi level the density of states, per eV and atom and averaged over about 0.1 eV, is highest (1.51) at −0.30 eV. Within 1.5 eV of the Fermi level it is lowest (0.56) at +0.25 eV."]}, "run_times": {"this_property": ["Our DFT code, r²SCAN single point with density of states (12 atoms, 405 k-points, 2,304-point k-mesh for the density of states, spin-polarised): 55 s on 16 vCPUs (AMD EPYC)."]}}